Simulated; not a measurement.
{"formula": "RhBi3", "space_group": "Pnma", "property": "plasma frequency and Fermi velocity", "method": {"name": "r²SCAN+rVV10", "program": "The DFT code and BoltzTraP2 26.3.1", "known_error": "In our tests on 28 metals, its plasma frequencies missed the measured ones by 13% in the median and were mostly too high, most of all in the magnets Fe and FeSn, at 1.7 and 2.6 times the measured."}, "notes": ["BoltzTraP2 interpolated the bands from 594 irreducible k-points. The sums over the Fermi surface are at 300 K, without spin–orbit coupling. The plasma frequency is Drude's, unscreened. All electrons are taken to have one mean free path λ, which isn't calculated. Correlations that make electrons heavier are left out."], "values": {"plasma_frequency_eV": 3.42, "rms_fermi_velocity_1e5_m_per_s": 4.83, "resistivity_times_mean_free_path_1e-16_ohm_m2": 21.4, "lowest_plasma_frequency_eV": 2.81, "highest_plasma_frequency_eV": 4.22, "resistivity_times_mean_free_path_along_best_axis_1e-16_ohm_m2": 14.9, "resistivity_times_mean_free_path_along_worst_axis_1e-16_ohm_m2": 29.6}, "structure": {"cell": {"a": 8.808, "b": 4.345, "c": 11.266}, "sites": [["Rh", "4c", 0.1045, 0.25, 0.0171], ["Bi", "4c", 0.3126, 0.25, 0.38], ["Bi", "4c", 0.398, 0.25, 0.6747], ["Bi", "4c", 0.4083, 0.25, 0.0829]], "relaxed_in": "r²SCAN+rVV10", "starting_structure": "a calculated one from the Materials Project"}, "ground_state": {"method": "r²SCAN+rVV10", "program": "dft", "energy_above_hull_meV_per_atom": 41, "magnetic_order": "none"}, "notes_on_the_results": {"notes": ["The plasma frequency is 4.22 eV along b, 3.09 along c and 2.81 along a, with a root mean square of 3.42.", "The resistivity times λ is 14.9 × 10⁻¹⁶ Ω m² along b, 25.3 along c and 29.6 along a, with a harmonic mean of 21.4.", "The remaining notes are on the crystal's structure and ground state.", "Another structure of this formula, one built by analogy with a form of RhSb₃, in space group Im-3, lies 41 meV per atom below the crystal."]}, "run_times": {"this_property": ["r²SCAN+rVV10 single point with band energies, 7 runs (16 atoms, 120 k-points): from 17 s (bands at 40 k-points) to 76 s (bands at 594 k-points) on 16 vCPUs, summing to 4.4 min.", "BoltzTraP2, band interpolation and Boltzmann transport, 4 runs (16 atoms, 10 bands): from 3 s (40 irreducible k-points) to 5 s (594 irreducible k-points) on 4 vCPUs (AMD EPYC), summing to 17 s.", "Together these used 72 vCPU-minutes."]}}